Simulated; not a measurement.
{"molecule": "Hf(iPr)(OMe)3", "what": "How isopropyltrimethoxohafnium ionises, takes up an electron and breaks into ions, in the gas", "formula": "C6H16HfO3", "ligands": {"iPr": "isopropyl", "OMe": "methoxo"}, "about": "Each species is calculated as one molecule in vacuum, in its lowest form found. Molecules are chosen to fill series, and some have never been made.", "series": ["The ions of M(iPr)(OMe)3, in the gas", "The ions of Hf(OMe)3X, in the gas", "The ions of Hf(iPr)X3, in the gas", "Ions by the loss of iPr from M(iPr)(OMe)3, in the gas", "Ions by the loss of X from Hf(OMe)3X, in the gas", "Ions by the loss of iPr from Hf(iPr)X3, in the gas", "Ions by the loss of OMe from M(iPr)(OMe)3, in the gas", "Ions by the loss of OMe from Hf(OMe)3X, in the gas", "Ions by the loss of X from Hf(iPr)X3, in the gas"], "method": {"program": "PySCF 2.15.1, with density fitting. Our own code converges most of its orbitals, by direct minimisation, moves the atoms, and does some of its sums in a faster order.", "structures": "Relaxed in ωB97X-D3(BJ) and def2-TZVP (def2-SVP on C and H past 12 atoms), with core potentials beyond Kr, and with diffuse s and p functions for an anion. Differences of its forces gave the harmonic vibrations. Hirshfeld's charges and spins rest on spherical, spin-restricted Hartree–Fock atoms in their ground configurations, with fractional fillings.", "search": "A neutral's shapes, conformers and spins were searched with the learned potential OrbMol-v2, and then with DFT. Each ion was relaxed in its likely spins, first in def2-SVP, from the neutral's structure, from forms that the potential proposed and, with up to 8 atoms, from stretched and bent ones. It's the lowest form that any start reached, even if its bonds changed. Other isomers weren't searched for, and may lie lower. For Hf(iPr)(OMe)2⁺, a low form with other bonds that the search had passed over was then tried in ωB97M-V. Whatever its spin, such a further form is given only if, with the shared terms, it's over 0.05 eV below the first in ωB97M-V, and below it in another functional too.", "energies": "Differences of single points on those structures, with all electrons and scalar relativity (X2C), in x2c-TZVPPall with diffuse s, p and d functions (on H, x2c-TZVPall with a diffuse s). Each electronic state is the lowest found in ωB97X-D3(BJ), and the other methods start from it. Open shells are unrestricted, and so is a singlet where that was found to lower it. The main method is ωB97M-V, whose VV10 term is added after convergence, and B2GP-PLYP is a double hybrid. Each species has the spin that is lowest in ωB97M-V, unless all three other functionals put another lower. PBE0, and r²SCAN more so, tend to spread a hole or an extra electron too widely, which makes such ions too stable. An anion counts only if it holds its electron, in ωB97M-V and at its own structure, since the energy of one that doesn't depends on the basis.", "shared_terms": "Every method's value includes the same spin–orbit shift, from two-component X2C with Boettger's screening, in a split-valence basis, with 30% exact and 70% non-collinear Slater exchange, whose spin part is scaled where a transition metal's spin would otherwise change. In tests that scaling itself lowered a state by up to 0.14 eV (2% of an ionisation energy), and which states had it isn't recorded. The shift can also miss much of a degenerate level's lowering, which matters most in small radicals of heavy metals. Adiabatic values and thresholds are for 0 K, with the same unscaled zero-point energies. Vertical ones have none. An affinity is positive where the anion lies below the neutral.", "neutrals_whose_search_was_refined_in_PBE0-D3(BJ)_in_dft": ["Hf(iPr)(OMe)3", "Hf(OMe)3", "iPr", "OCH3"]}, "checks_against_measurements": ["On 24 measured vertical ionisation energies of transition metals' compounds (d⁰ and d¹⁰ halides and oxides, metallocenes and two carbonyls), ωB97M-V is off by a mean of 0.22 eV (2.3%), which passes the limit of 5% that was set beforehand, as do its trends. It had no case like this one, so this counts as unchecked.", "On 23 measured adiabatic ionisation energies of transition metals' compounds (small oxides, carbonyls, Cp compounds and three monofluorides), ωB97M-V is off by a mean of 0.22 eV (2.9%), which passes the limit of 5% that was set beforehand, as do its trends. It had no case like this one, so this counts as unchecked.", "On 16 measured thresholds of dissociative ionisation (of halomethanes, three hydrides and three carbonyls), ωB97M-V is off by a mean of 0.25 eV (2.1%), which passes the limit of 3% that was set beforehand, as do its trends. It had no case like this one, so this counts as unchecked.", "Vertical affinities and the other thresholds have no check of their own."], "check_of_the_search": "120 of these molecules, of up to 25 atoms, were drawn at random and calculated again from other starts, with twice the search. Of 63 main-group ones, 59 kept their ionisation energies and adiabatic affinity within 0.05 eV (about 0.5% of an ionisation energy), and in 1 a value changed by over 0.2 eV or only one search found the ion. Of 57 with a transition metal, 54 kept their ionisation energies and adiabatic affinity within 0.05 eV (about 0.5% of an ionisation energy), and in none a value changed by over 0.2 eV or only one search found the ion.", "check_in_a_second_code": "Psi4 1.11 repeated ωB97M-V's single points for 56 small molecules drawn at random, from its own first guess and with no search for the electronic state. Of 99 adiabatic ionisation energies and affinities, 88 agree within 0.02 eV (about 0.2% of an ionisation energy, or 1% of an affinity), and 9 differ by over 0.1 eV. In 8 of those Psi4's total energies are the higher, as they would be if it stopped in a higher state. The median difference is 0.3 meV. ", "ionisation": {"vertical_ionisation_energy": {"eV": {"ωB97M-V": 8.15, "PBE0-D3(BJ)": 7.96, "r²SCAN-D4": 7.77, "B2GP-PLYP-D3(BJ)": 8.04}, "agreement": "They agree on its sign, and span 0.38 eV (5% of ωB97M-V's).", "of_which_eV": {"spin–orbit": 0.0}}, "adiabatic_ionisation_energy": {"eV": {"ωB97M-V": 7.3, "PBE0-D3(BJ)": 7.15, "r²SCAN-D4": 7.0, "B2GP-PLYP-D3(BJ)": 7.21}, "agreement": "They agree on its sign, and span 0.30 eV (4% of ωB97M-V's).", "of_which_eV": {"zero-point": -0.01, "spin–orbit": -0.01}}, "the_ion's_relaxation_from_the_neutral's_structure_in_ωB97M-V_eV": -0.83, "the_orbital_that_is_emptied_in_ωB97M-V": {"percent_on": {"C 2p": 60, "H 1s": 15, "Hf 5d": 12, "Hf 6s": 5}, "rms_radius_Å": 1.7, "without_that_electron_it_is_a": "doublet"}}, "attachment": {"notes": ["At the neutral's structure, Hf(iPr)(OMe)3⁻ isn't bound in these calculations, so no vertical affinity is given.", "No form of Hf(iPr)(OMe)3⁻ was found that holds its electron and lies less than 1 eV above Hf(iPr)(OMe)3, in ωB97X-D3(BJ) and without zero-point energy."]}, "breaking": {"a_threshold_is": "The least energy that an electron has to bring, for two parts at rest in their lowest forms. An ion can appear later than that, since no barrier or rate of breaking is calculated, and attachment happens only at the molecule's resonances, which aren't calculated either. A negative threshold means that the step gives out energy. To break a bond into neutrals or an ion pair, an electron usually has to excite the molecule first, which can take several eV more than the energy given. Only the breaks that are listed were calculated, and another, such as one within a ligand or the loss of H2 or HX, may need less.", "breaks": [{"parts": [{"species": "Hf(OMe)3", "name": "trimethoxohafnium", "spins": {"Hf(OMe)3": "doublet", "Hf(OMe)3⁺": "singlet", "Hf(OMe)3⁻": "singlet"}, "in_ωB97M-V_eV": {"adiabatic ionisation energy": 5.93, "adiabatic electron affinity": 0.34}}, {"species": "iPr", "name": "isopropyl radical", "spins": {"iPr": "doublet", "iPr⁺": "singlet", "iPr⁻": "singlet"}, "in_ωB97M-V_eV": {"adiabatic ionisation energy": 7.24, "adiabatic electron affinity": -0.29}}], "thresholds": [{"bond dissociation energy at 0 K": "Hf(iPr)(OMe)3 → Hf(OMe)3 + iPr", "eV": {"ωB97M-V": 3.0, "PBE0-D3(BJ)": 2.82, "r²SCAN-D4": 2.68, "B2GP-PLYP-D3(BJ)": 2.98}, "agreement": "They agree on its sign, and span 0.32 eV (11% of ωB97M-V's).", "of_which_eV": {"zero-point": -0.11, "spin–orbit": 0.06}}, {"dissociative ionisation": "e⁻ + Hf(iPr)(OMe)3 → Hf(OMe)3⁺ + iPr + 2 e⁻", "eV": {"ωB97M-V": 8.93, "PBE0-D3(BJ)": 8.79, "r²SCAN-D4": 8.68, "B2GP-PLYP-D3(BJ)": 8.87}, "agreement": "They agree on its sign, and span 0.25 eV (3% of ωB97M-V's).", "of_which_eV": {"zero-point": -0.06, "spin–orbit": 0.02}, "dissociation_energy_of_Hf(iPr)(OMe)3⁺_into_these_in_ωB97M-V_eV": 1.63}, {"dissociative ionisation": "e⁻ + Hf(iPr)(OMe)3 → Hf(OMe)3 + iPr⁺ + 2 e⁻", "eV": {"ωB97M-V": 10.24, "PBE0-D3(BJ)": 10.19, "r²SCAN-D4": 10.11, "B2GP-PLYP-D3(BJ)": 10.31}, "agreement": "They agree on its sign, and span 0.20 eV (2% of ωB97M-V's).", "of_which_eV": {"zero-point": -0.1, "spin–orbit": 0.06}, "dissociation_energy_of_Hf(iPr)(OMe)3⁺_into_these_in_ωB97M-V_eV": 2.94}, {"dissociative attachment": "e⁻ + Hf(iPr)(OMe)3 → Hf(OMe)3⁻ + iPr", "eV": {"ωB97M-V": 2.66, "PBE0-D3(BJ)": 2.53, "r²SCAN-D4": 2.46, "B2GP-PLYP-D3(BJ)": 2.61}, "agreement": "They agree on its sign, and span 0.20 eV (8% of ωB97M-V's).", "of_which_eV": {"zero-point": -0.18, "spin–orbit": 0.07}}, {"dissociative attachment": "e⁻ + Hf(iPr)(OMe)3 → Hf(OMe)3 + iPr⁻", "eV": {"ωB97M-V": 3.29, "PBE0-D3(BJ)": 3.22, "r²SCAN-D4": 3.11, "B2GP-PLYP-D3(BJ)": 3.32}, "agreement": "They agree on its sign, and span 0.21 eV (6% of ωB97M-V's).", "of_which_eV": {"zero-point": -0.16, "spin–orbit": 0.06}}, {"ion pair": "e⁻ + Hf(iPr)(OMe)3 → Hf(OMe)3⁺ + iPr⁻ + e⁻", "eV": {"ωB97M-V": 9.22, "PBE0-D3(BJ)": 9.19, "r²SCAN-D4": 9.1, "B2GP-PLYP-D3(BJ)": 9.22}, "agreement": "They agree on its sign, and span 0.12 eV (1% of ωB97M-V's).", "of_which_eV": {"zero-point": -0.11, "spin–orbit": 0.02}}]}, {"parts": [{"species": "Hf(iPr)(OMe)2", "name": "isopropyldimethoxohafnium", "spins": {"Hf(iPr)(OMe)2": "doublet", "Hf(iPr)(OMe)2⁺": "singlet", "Hf(iPr)(OMe)2⁻": "singlet"}, "in_ωB97M-V_eV": {"adiabatic ionisation energy, to Hf(iPr)(OMe)2⁺ (rearranged)": 5.46, "adiabatic electron affinity": 0.38}, "notes": ["Hf(iPr)(OMe)2⁺ has 1 new Hf–H contact at a bonding distance (2.37 Å)."]}, {"species": "OCH3", "name": "methoxy radical", "spins": {"OCH3": "doublet", "OCH3⁺": "singlet", "OCH3⁻": "singlet"}, "in_ωB97M-V_eV": {"adiabatic ionisation energy, to OCH3⁺ (rearranged)": 7.17, "adiabatic electron affinity": 1.46}, "notes": ["OCH3⁺ has 1 stretched or broken C–H bond (1.89 Å) and 1 new O–H contact at a bonding distance (0.98 Å).", "In the search's def2-SVP, the lowest form with the neutral's bonds is a triplet 3.5 eV higher, which may not be a minimum."]}], "thresholds": [{"bond dissociation energy at 0 K": "Hf(iPr)(OMe)3 → Hf(iPr)(OMe)2 + OCH3", "eV": {"ωB97M-V": 5.4, "PBE0-D3(BJ)": 5.18, "r²SCAN-D4": 5.17, "B2GP-PLYP-D3(BJ)": 5.49}, "agreement": "They agree on its sign, and span 0.32 eV (6% of ωB97M-V's).", "of_which_eV": {"zero-point": -0.15, "spin–orbit": 0.04}}, {"dissociative ionisation": "e⁻ + Hf(iPr)(OMe)3 → Hf(iPr)(OMe)2⁺ (rearranged) + OCH3 + 2 e⁻", "eV": {"ωB97M-V": 10.86, "PBE0-D3(BJ)": 10.66, "r²SCAN-D4": 10.63, "B2GP-PLYP-D3(BJ)": 10.91}, "agreement": "They agree on its sign, and span 0.28 eV (3% of ωB97M-V's).", "of_which_eV": {"zero-point": -0.09, "spin–orbit": 0.0}, "dissociation_energy_of_Hf(iPr)(OMe)3⁺_into_these_in_ωB97M-V_eV": 3.56}, {"dissociative ionisation": "e⁻ + Hf(iPr)(OMe)3 → Hf(iPr)(OMe)2 + OCH3⁺ (rearranged) + 2 e⁻", "eV": {"ωB97M-V": 12.57, "PBE0-D3(BJ)": 12.54, "r²SCAN-D4": 12.61, "B2GP-PLYP-D3(BJ)": 12.66}, "agreement": "They agree on its sign, and span 0.12 eV (1% of ωB97M-V's).", "of_which_eV": {"zero-point": -0.04, "spin–orbit": 0.04}, "dissociation_energy_of_Hf(iPr)(OMe)3⁺_into_these_in_ωB97M-V_eV": 5.27}, {"dissociative attachment": "e⁻ + Hf(iPr)(OMe)3 → Hf(iPr)(OMe)2⁻ + OCH3", "eV": {"ωB97M-V": 5.02, "PBE0-D3(BJ)": 4.88, "r²SCAN-D4": 4.91, "B2GP-PLYP-D3(BJ)": 5.08}, "agreement": "They agree on its sign, and span 0.20 eV (4% of ωB97M-V's).", "of_which_eV": {"zero-point": -0.2, "spin–orbit": 0.07}}, {"dissociative attachment": "e⁻ + Hf(iPr)(OMe)3 → Hf(iPr)(OMe)2 + OCH3⁻", "eV": {"ωB97M-V": 3.94, "PBE0-D3(BJ)": 3.8, "r²SCAN-D4": 3.79, "B2GP-PLYP-D3(BJ)": 3.99}, "agreement": "They agree on its sign, and span 0.20 eV (5% of ωB97M-V's).", "of_which_eV": {"zero-point": -0.18, "spin–orbit": 0.04}}, {"ion pair": "e⁻ + Hf(iPr)(OMe)3 → Hf(iPr)(OMe)2⁺ (rearranged) + OCH3⁻ + e⁻", "eV": {"ωB97M-V": 9.4, "PBE0-D3(BJ)": 9.29, "r²SCAN-D4": 9.24, "B2GP-PLYP-D3(BJ)": 9.41}, "agreement": "They agree on its sign, and span 0.17 eV (2% of ωB97M-V's).", "of_which_eV": {"zero-point": -0.12, "spin–orbit": 0.0}}]}], "notes": ["In ωB97M-V the lowest dissociative ionisation here is e⁻ + Hf(iPr)(OMe)3 → Hf(OMe)3⁺ + iPr + 2 e⁻, at 8.93 eV. It's the lowest in the other methods too.", "In ωB97M-V the lowest dissociative attachment here is e⁻ + Hf(iPr)(OMe)3 → Hf(OMe)3⁻ + iPr, at 2.66 eV. It's the lowest in the other methods too."]}, "structures": [{"species": "Hf(iPr)(OMe)3", "spin": "singlet", "in_ωB97X-D3(BJ)": {"parts": [{"part": "Hf", "count": 1, "Hirshfeld_charge_e": 0.81}, {"part": "iPr", "count": 1, "distances_Å": {"Hf–C": 2.232}, "Hirshfeld_charge_e": -0.18}, {"part": "OMe", "count": 3, "distances_Å": {"Hf–O": 1.93}, "Hirshfeld_charge_e": -0.21}], "angles_degrees": {"C–Hf–O": [104, 105], "O–Hf–O": [114]}, "zero_point_energy_eV": 5.9, "atoms_Å": "Hf 0.000 0.000 0.000; C 1.857 1.430 2.050; C 0.555 0.619 2.071; C -0.595 1.409 2.712; H 2.160 1.765 3.061; H 1.753 2.342 1.434; H 2.699 0.851 1.633; H 0.723 -0.303 2.662; H -0.353 1.743 3.739; H -0.829 2.319 2.131; H -1.522 0.813 2.772; C -2.786 -1.792 0.246; O -1.613 -1.038 0.207; H -3.538 -1.389 -0.456; H -2.589 -2.844 -0.027; H -3.222 -1.776 1.261; C 2.561 -1.745 -1.193; O 1.512 -1.018 -0.632; H 3.418 -1.786 -0.498; H 2.905 -1.281 -2.134; H 2.250 -2.782 -1.414; C -0.459 2.845 -1.652; O -0.257 1.677 -0.919; H 0.227 2.893 -2.517; H -1.495 2.900 -2.031; H -0.277 3.734 -1.022"}}, {"species": "Hf(iPr)(OMe)3⁺", "spin": "doublet", "⟨S²⟩_in_ωB97M-V": 0.75, "starts_relaxed": {"by the learned potential": 36, "by DFT": 2}, "in_ωB97X-D3(BJ)": {"parts": [{"part": "Hf", "count": 1, "Hirshfeld_charge_e": 0.89, "Hirshfeld_spin": 0.15}, {"part": "iPr", "count": 1, "distances_Å": {"Hf–C": 2.454}, "Hirshfeld_charge_e": 0.46, "Hirshfeld_spin": 0.83}, {"part": "OMe", "count": 3, "distances_Å": {"Hf–O": 1.889}, "Hirshfeld_charge_e": -0.12, "Hirshfeld_spin": 0.0}], "angles_degrees": {"C–Hf–O": [105, 109], "O–Hf–O": [112, 113]}, "zero_point_energy_eV": 5.891, "atoms_Å": "Hf 0.000 0.000 0.000; C 1.870 1.253 1.845; C 0.646 0.524 2.308; C -0.645 1.251 2.538; H 2.235 1.889 2.678; H 1.675 1.961 1.016; H 2.691 0.575 1.571; H 0.789 -0.434 2.828; H -0.533 1.884 3.443; H -0.901 1.962 1.729; H -1.490 0.572 2.721; C -2.742 -1.820 0.021; O -1.582 -1.021 0.154; H -3.457 -1.333 -0.660; H -2.473 -2.810 -0.379; H -3.214 -1.947 1.007; C 2.368 -1.815 -1.389; O 1.439 -1.019 -0.678; H 3.266 -1.970 -0.772; H 2.656 -1.311 -2.324; H 1.921 -2.793 -1.625; C -0.515 2.671 -1.860; O -0.261 1.628 -0.938; H 0.171 2.592 -2.716; H -1.554 2.610 -2.219; H -0.363 3.643 -1.366"}}], "run_times": ["ωB97X-D3(BJ) relaxations of a neutral species, with its vibrations, and its single points in four functionals and with spin–orbit coupling, and its ions at that structure, its Hartree–Fock orbitals and its dipole in small fields, in PySCF (26 atoms): 1,307 s on 16 vCPUs (Intel Xeon).", "search over the ions' shapes, conformers and spins, with the learned potential OrbMol-v2, 5 runs (5 to 26 atoms): 34 to 236 s each on 4 vCPUs (AMD EPYC).", "ωB97X-D3(BJ) relaxations of a cation, with its vibrations, and its single points in four functionals and with spin–orbit coupling, in PySCF (26 atoms): 2,564 s on 16 vCPUs (AMD EPYC).", "ωB97X-D3(BJ) relaxations of an anion, in PySCF (26 atoms): 1,096 s on 16 vCPUs (AMD EPYC).", "ωB97X-D3(BJ) relaxations of a neutral species, with its vibrations, and its single points in four functionals and with spin–orbit coupling, and its ions at that structure, its Hartree–Fock orbitals and its dipole in small fields, in PySCF, 2 runs (16 to 21 atoms): 1,121 to 2,317 s each on 8 vCPUs (AMD EPYC).", "ωB97X-D3(BJ) relaxations of a cation, with its vibrations, and its single points in four functionals and with spin–orbit coupling, in PySCF, 3 runs (16 to 21 atoms): 452 to 1,314 s each on 8 vCPUs (AMD EPYC).", "ωB97X-D3(BJ) relaxations of an anion, with its vibrations, and its single points in four functionals and with spin–orbit coupling, in PySCF, 2 runs (16 to 21 atoms): 1,238 to 2,133 s each on 8 vCPUs (AMD EPYC).", "ωB97X-D3(BJ) relaxations of a neutral species, with its vibrations, and its single points in four functionals and with spin–orbit coupling, and its ions at that structure, its Hartree–Fock orbitals and its dipole in small fields, in PySCF, 2 runs (5 to 10 atoms): 64 to 272 s each on 4 vCPUs (AMD EPYC).", "ωB97X-D3(BJ) relaxations of a cation, with its vibrations, and its single points in four functionals and with spin–orbit coupling, in PySCF, 2 runs (5 to 10 atoms): 71 to 163 s each on 4 vCPUs (AMD EPYC).", "ωB97X-D3(BJ) relaxations of an anion, with its vibrations, and its single points in four functionals and with spin–orbit coupling, in PySCF, 2 runs (5 to 10 atoms): 70 to 250 s each on 4 vCPUs (AMD EPYC).", "search over shapes, conformers and spins, with the learned potential OrbMol-v2 (21 atoms): 50 s on 4 vCPUs (AMD EPYC)."]}